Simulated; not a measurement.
{"material": "amorphous Sb₂₈Ge₂₁Si₆Te₄₅", "family": "selector and phase-change alloys", "design": {"base": "Te", "second": "Ge", "second_percent": 21, "third": "Sb", "third_percent": 28, "fourth": "Si", "fourth_percent": 6}, "nominal_atomic_percent": {"Ge": 21.0, "Sb": 28.0, "Si": 6.0, "Te": 45.0}, "method": "One cell of this glass, which learned potentials quenched from the melt and DFT then relaxed. One cell's values scatter about the glass's. The melts were cooled under a load, which was chosen to bring six trial glasses near their measured densities. So fast a quench leaves more disorder than a real glass has, and the composition may really crystallise or unmix. The cells were relaxed in r²SCAN+rVV10 at one k-point, without spin, first by VASP and then more tightly by our DFT code, which moved this cell's atoms by up to 0.09 Å. The density, the neighbours, the spectrum and HSE06's levels are our DFT code's, of the cells as it left them. The moduli, the formation energy and any dielectric constant are VASP's, of the cells as VASP had left them. A cell counts as relaxed if no force is over 0.15 eV/Å. A learned potential proposes how the ions follow a strain or a field, and directions in which it slides are pinned. That can leave one cell's modulus a fifth too high. The moduli are Voigt's averages, an upper bound. Neighbours are counted within 0.4 Å of the sum of their covalent radii but not across four-membered rings, and their means are over the atoms. The mean bond length averages each kind of bond's median. The formation energy is from the elements' crystals and molecules, whose runs had their own cutoff and k-meshes, with no correction. The electrons' responses are plain r²SCAN's. The spectrum is our DFT code's, of independent electrons on a 2×2×2 mesh, with the empty bands raised by HSE06's shift. Tauc's line is fitted where α is 100,000 to 400,000 per cm. The index is at 1550 nm, from that spectrum alone. The index leaves out the defects' absorption, below the Tauc gap or under 0.25 eV in r²SCAN. A nearly gapless cell's index can be a fifth from the others'. In plain r²SCAN this cell's gap is 0.32 eV at Γ, but 0.17 eV on the spectrum's mesh, so a gap at Γ overstates its band gap.", "check_against_measurements": {"summary": "Against measurements on chalcogenide films and glasses, this method's mean error, and its root-mean-square error in a change, were: density 3% low and 4% (32 cases, and 1 with no value); Young's modulus 14% low and 20% (32 cases); index 7% high and 11% (18 cases); dielectric constant κ 4% high and 24% (8 cases, and 2 with no value); Tauc gap 22% low and 29% (27 cases). Over amorphous materials of all sorts, they were 1% high and 2% for 50 bond lengths, and 1% high and 13% for 53 coordination numbers. Between like materials the Tauc gap did no better than predicting no change. There were too few cases to judge dielectric constant κ. No formation energy or thermal conductivity was compared. The check didn't have our DFT code's relaxation, spectra and levels, so the errors with those are untested.", "properties": {"density": {"bar": "met", "least_change_taken_as_resolved": "10%"}, "Young's modulus": {"bar": "missed, with an error in a change of 20%, against a bar of 13% and 44% for predicting no change", "least_change_taken_as_resolved": "22%"}, "refractive index": {"bar": "missed, with an error in a change of 11%, against a bar of 3.5% and 22% for predicting no change", "least_change_taken_as_resolved": "13%"}, "mean bond length": {"bar": "missed, with an error in a change of 2.7% among films, against a bar of 2% and 22% for predicting no change", "least_change_taken_as_resolved": "4%"}, "mean coordination number": {"bar": "missed, with an error in a change of 13% (15% among films), against a bar of 10% and 69% for predicting no change", "least_change_taken_as_resolved": "17%"}}, "failed": {"Tauc gap, between like materials": "an error in a change of 29%, against a bar of 9% and 24% for predicting no change"}}, "atoms_in_the_cell": {"Ge": 21, "Sb": 28, "Si": 6, "Te": 45}, "density_g_per_cm3": 5.515, "youngs_modulus_gpa": null, "mean_coordination": 2.9, "mean_bond_length_angstrom": 2.76, "formation_energy_ev_per_atom": 0.058, "refractive_index": null, "tauc_gap_ev": 0.543, "bulk_modulus_gpa": null, "shear_modulus_gpa": null, "hse06_gap_between_levels_at_gamma_ev": 0.509, "failures": ["It gave no response to a field. As VASP had left it, its gap in r²SCAN is under 0.25 eV on the spectrum's finer mesh, which is too narrow for a finite field, and its response is left out."], "structure_from_the_learned_potential": {"cubic_cell_side_angstrom": 14.711, "positions_angstrom": {"Ge": [[11.77, 13.56, 11.868], [6.578, 12.945, 6.332], [10.697, 1.283, 9.059], [12.297, 12.159, 9.818], [13.726, 10.999, 14.25], [8.281, 7.561, 0.909], [4.734, 11.808, 2.316], [4.684, 4.682, 4.388], [11.413, 14.353, 7.244], [10.435, 11.425, 1.896], [2.29, 11.341, 8.853], [1.778, 11.958, 0.253], [9.124, 13.937, 3.966], [2.284, 9.595, 4.925], [5.977, 4.08, 2.227], [12.586, 7.97, 11.829], [10.448, 8.52, 8.76], [5.687, 9.556, 11.394], [6.411, 12.595, 8.824], [6.362, 1.362, 4.676], [1.345, 4.632, 6.763]], "Sb": [[2.441, 1.062, 12.916], [13.579, 11.389, 5.862], [2.778, 5.073, 14.44], [10.436, 11.195, 8.123], [9.395, 4.289, 3.792], [11.381, 4.962, 9.92], [11.386, 3.269, 12.292], [5.28, 8.311, 3.171], [13.112, 0.005, 0.972], [0.339, 6.606, 5.219], [13.593, 9.913, 10.123], [0.416, 8.157, 0.563], [11.177, 8.118, 4.093], [13.913, 4.438, 13.152], [11.782, 5.552, 2.706], [4.522, 0.293, 0.142], [5.884, 1.683, 8.493], [5.706, 14.436, 10.638], [7.161, 4.516, 12.72], [8.993, 12.717, 0.067], [7.317, 14.211, 2.042], [4.576, 9.304, 14.004], [2.892, 13.948, 10.707], [6.647, 5.967, 8.639], [8.664, 1.93, 1.11], [10.646, 0.324, 14.219], [10.091, 7.264, 11.106], [0.336, 3.028, 2.954]], "Si": [[3.636, 2.759, 9.371], [13.561, 4.679, 4.337], [12.365, 1.109, 5.509], [12.495, 3.407, 5.968], [8.526, 11.917, 9.734], [14.085, 9.454, 7.597]], "Te": [[4.591, 0.089, 6.383], [2.619, 13.8, 2.037], [3.006, 5.115, 8.726], [12.736, 6.746, 14.327], [1.802, 8.805, 7.683], [14.07, 3.311, 7.927], [11.306, 10.944, 13.032], [6.899, 10.048, 0.923], [1.301, 10.557, 11.28], [3.86, 2.515, 1.743], [12.518, 7.495, 7.149], [10.705, 8.884, 1.295], [8.147, 10.424, 11.717], [9.283, 14.179, 10.703], [7.158, 1.728, 13.46], [2.931, 9.684, 1.879], [14.005, 6.041, 10.54], [11.042, 0.904, 3.322], [8.061, 6.86, 3.568], [5.357, 6.084, 0.447], [5.673, 6.962, 11.109], [4.901, 10.646, 4.89], [8.279, 7.956, 7.431], [10.242, 4.386, 6.522], [3.976, 12.022, 13.349], [12.85, 3.065, 0.994], [13.84, 13.42, 8.075], [9.671, 11.43, 4.38], [1.5, 5.959, 2.157], [4.939, 10.406, 8.941], [2.667, 3.056, 5.109], [14.641, 0.606, 4.595], [9.531, 5.157, 14.091], [13.019, 11.941, 2.043], [8.138, 3.892, 10.004], [8.437, 0.326, 6.245], [4.288, 6.973, 5.517], [14.555, 13.509, 13.386], [4.039, 3.188, 11.846], [1.785, 1.145, 8.96], [13.84, 9.053, 3.661], [12.856, 1.293, 10.686], [6.564, 3.75, 5.938], [1.989, 7.413, 12.943], [1.475, 12.107, 5.24]]}}, "structure_relaxed_by_dft": {"cubic_cell_side_angstrom": 14.836, "positions_angstrom": {"Ge": [[11.715, 13.749, 11.871], [6.429, 13.226, 6.256], [10.978, 1.437, 9.155], [12.419, 12.342, 9.774], [14.022, 10.982, 14.466], [8.369, 7.511, 0.866], [4.818, 11.854, 2.239], [4.594, 4.65, 4.483], [11.734, 14.521, 7.453], [10.455, 11.464, 1.843], [2.422, 11.493, 8.938], [1.748, 12.044, 0.4], [9.14, 14.046, 3.922], [2.317, 9.745, 4.918], [5.975, 4.093, 2.361], [12.599, 8.102, 12.017], [10.178, 8.948, 9.499], [6.077, 10.002, 11.542], [6.378, 12.857, 8.736], [6.379, 1.486, 4.725], [1.198, 4.604, 6.999]], "Sb": [[2.41, 1.125, 13.045], [13.694, 11.343, 5.775], [2.848, 4.973, 14.638], [10.653, 11.967, 7.754], [9.586, 4.254, 3.812], [11.518, 5.103, 10.062], [11.516, 3.279, 12.372], [5.354, 8.333, 3.274], [13.233, 14.831, 0.971], [0.242, 6.556, 5.396], [13.563, 9.953, 10.009], [0.494, 8.1, 0.457], [11.297, 8.137, 4.214], [14.064, 4.435, 13.192], [11.908, 5.626, 2.78], [4.446, 0.318, 0.19], [5.862, 1.739, 8.599], [5.613, 14.563, 10.664], [7.302, 4.542, 12.931], [9.044, 12.844, 0.023], [7.359, 14.27, 1.94], [4.633, 9.257, 14.185], [2.799, 14.116, 10.845], [6.692, 6.173, 8.908], [8.779, 1.944, 1.043], [10.736, 0.294, 14.35], [10.178, 7.169, 11.529], [0.25, 3.04, 2.916]], "Si": [[3.656, 2.88, 9.519], [13.624, 4.613, 4.41], [12.415, 1.043, 5.496], [12.5, 3.348, 6.04], [8.699, 12.536, 9.392], [14.3, 9.496, 7.555]], "Te": [[4.536, 0.29, 6.455], [2.732, 13.894, 2.158], [2.952, 5.219, 8.858], [12.903, 6.751, 14.378], [1.96, 9.043, 7.64], [13.998, 3.254, 8.083], [11.752, 10.495, 13.165], [6.979, 9.99, 0.863], [1.202, 10.526, 11.178], [3.796, 2.545, 1.807], [12.985, 7.364, 7.16], [10.766, 8.878, 1.433], [8.709, 10.676, 11.146], [9.323, 14.651, 10.713], [7.119, 1.785, 13.616], [3.049, 9.596, 1.816], [14.175, 6.045, 10.687], [11.139, 0.79, 3.299], [7.989, 6.639, 3.504], [5.337, 6.124, 0.618], [5.947, 7.356, 11.359], [4.921, 10.761, 4.861], [8.499, 7.967, 7.725], [10.314, 4.478, 6.563], [3.838, 11.934, 13.507], [12.892, 3.084, 1.01], [14.125, 13.5, 8.076], [9.672, 11.528, 4.329], [1.467, 5.906, 2.116], [5.12, 10.549, 9.058], [2.529, 3.119, 5.256], [14.697, 0.603, 4.608], [9.693, 4.852, 14.412], [13.018, 12.056, 1.974], [8.201, 4.058, 10.189], [8.435, 0.322, 6.208], [4.185, 7.004, 5.484], [14.757, 13.51, 13.559], [4.091, 3.217, 12.013], [1.802, 1.254, 9.112], [13.912, 9.094, 3.706], [13.055, 1.104, 10.911], [6.549, 3.802, 6.043], [2.049, 7.332, 13.055], [1.408, 12.212, 5.128]]}}, "structure_as_vasp_had_left_it": {"cubic_cell_side_angstrom": 14.843, "positions_angstrom": {"Ge": [[11.749, 13.754, 11.899], [6.439, 13.217, 6.267], [10.977, 1.436, 9.164], [12.439, 12.343, 9.797], [14.043, 10.995, 14.48], [8.351, 7.49, 0.882], [4.829, 11.867, 2.217], [4.595, 4.661, 4.468], [11.742, 14.522, 7.466], [10.464, 11.467, 1.851], [2.423, 11.508, 8.94], [1.762, 12.055, 0.392], [9.15, 14.05, 3.925], [2.325, 9.748, 4.91], [5.983, 4.114, 2.34], [12.609, 8.099, 12.04], [10.174, 8.981, 9.526], [6.061, 9.958, 11.555], [6.391, 12.865, 8.756], [6.368, 1.45, 4.711], [1.195, 4.621, 6.985]], "Sb": [[2.408, 1.126, 13.048], [13.706, 11.363, 5.791], [2.828, 4.977, 14.633], [10.668, 11.945, 7.779], [9.561, 4.231, 3.845], [11.517, 5.097, 10.07], [11.513, 3.278, 12.393], [5.361, 8.339, 3.26], [13.25, 14.838, 0.979], [0.228, 6.58, 5.372], [13.584, 9.948, 10.027], [0.489, 8.118, 0.478], [11.282, 8.122, 4.179], [14.069, 4.435, 13.216], [11.886, 5.589, 2.762], [4.46, 0.322, 0.184], [5.875, 1.746, 8.593], [5.631, 14.587, 10.68], [7.284, 4.543, 12.92], [9.059, 12.849, 0.021], [7.363, 14.283, 1.941], [4.619, 9.261, 14.162], [2.812, 14.123, 10.841], [6.701, 6.155, 8.864], [8.783, 1.965, 1.053], [10.747, 0.302, 14.363], [10.178, 7.173, 11.537], [0.265, 3.041, 2.929]], "Si": [[3.663, 2.893, 9.516], [13.62, 4.615, 4.409], [12.421, 1.048, 5.51], [12.509, 3.354, 6.049], [8.708, 12.526, 9.421], [14.312, 9.501, 7.562]], "Te": [[4.531, 0.271, 6.462], [2.733, 13.909, 2.156], [2.957, 5.232, 8.849], [12.899, 6.752, 14.412], [1.965, 9.046, 7.647], [14.009, 3.257, 8.089], [11.761, 10.514, 13.176], [6.977, 9.987, 0.825], [1.218, 10.539, 11.194], [3.804, 2.552, 1.806], [12.984, 7.377, 7.16], [10.758, 8.877, 1.407], [8.688, 10.683, 11.198], [9.335, 14.643, 10.74], [7.129, 1.778, 13.623], [3.036, 9.617, 1.811], [14.176, 6.041, 10.7], [11.152, 0.798, 3.307], [7.983, 6.646, 3.538], [5.334, 6.14, 0.579], [5.894, 7.319, 11.311], [4.94, 10.771, 4.843], [8.511, 7.994, 7.737], [10.326, 4.49, 6.588], [3.864, 11.965, 13.513], [12.909, 3.068, 1.01], [14.144, 13.504, 8.084], [9.693, 11.531, 4.348], [1.471, 5.91, 2.127], [5.122, 10.559, 9.072], [2.537, 3.117, 5.253], [14.708, 0.608, 4.629], [9.685, 4.871, 14.405], [13.032, 12.055, 1.99], [8.195, 4.036, 10.178], [8.44, 0.321, 6.213], [4.193, 7.013, 5.484], [14.762, 13.533, 13.556], [4.086, 3.231, 12.015], [1.81, 1.263, 9.109], [13.911, 9.096, 3.694], [13.064, 1.116, 10.917], [6.552, 3.781, 6.017], [2.019, 7.333, 13.056], [1.419, 12.222, 5.122]]}}, "electronic_dielectric_constant": null, "notes_on_the_results": {"why_null": "Values of refractive_index that aren't known to be sound are left out. Values of youngs_modulus_gpa, bulk_modulus_gpa and shear_modulus_gpa that aren't known to be sound are left out."}, "run_times": ["melt and quench on a learned NEP in LAMMPS, and an anneal on PET-MAD-S 1.6, 6 runs (100 atoms): 966 to 2,487 s each on 4 vCPUs (AMD EPYC).", "r²SCAN+rVV10 relaxation in our DFT code, 6 runs (100 atoms): 86 to 135 s each on 8 vCPUs (AMD EPYC).", "r²SCAN optical spectrum and HSE06 levels in our DFT code, 6 runs (100 atoms): 116 to 200 s each on 16 vCPUs (AMD EPYC, Intel Xeon)."]}